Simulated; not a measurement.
{"formula": "RbLiThO3", "space_group": "Cmcm", "property": "spin–orbit splittings at the band edges", "method": {"name": "r²SCAN with spin–orbit coupling", "program": "dft", "known_error": "In our tests on 11 semiconductors with no atom heavier than tellurium, r²SCAN's split-off energies were typically 5% under the measured ones (in Carrier and Wei, arXiv:cond-mat/0403409), while its gaps are usually too narrow, and its spin splittings have had only one test against measurement (Sakano et al., arXiv:1205.3005)."}, "notes": ["The bands, and so the gap, were made self-consistent with spin–orbit coupling, with no atom moved.", "The crystal has an inversion, which with time reversal keeps every level twofold, so no band's spins are split.", "Coordinates of k are in the reciprocal axes of the conventional cell.", "The remaining notes are on the crystal's structure and ground state.", "The gap in r²SCAN is typically 20 to 30% too narrow, by our tests.", "With spin–orbit coupling a gap in r²SCAN is usually too narrow, so it needn't be nearer the real one than the gap without."], "structure": {"cell": {"a": 3.674, "b": 12.305, "c": 9.233}, "sites": [["Rb", "4c", 0, 0.2645, 0.25], ["Li", "4c", 0, 0.5443, 0.25], ["Th", "4a", 0, 0, 0], ["O", "4c", 0, 0.9629, 0.25], ["O", "8f", 0, 0.3937, 0.5614]], "relaxed_in": "r²SCAN", "starting_structure": "a calculated one from the Alexandria database"}, "values": {"r²SCAN_gap_without_the_coupling_eV": 4.4, "r²SCAN_gap_with_the_coupling_eV": 4.15, "valence_top_at": "near k = (0.5, 0.17, 0)", "conduction_bottom_at": "Γ", "valence_spin_splitting_meV": 0, "valence_spin_splitting_coefficient_α_eV_Å": 0, "conduction_spin_splitting_meV": 0, "conduction_spin_splitting_coefficient_α_eV_Å": 0}, "ground_state": {"method": "r²SCAN", "program": "dft", "energy_above_hull_meV_per_atom": 44, "magnetic_order": "none"}, "notes_on_the_results": {"notes": ["Without the coupling, neither edge is a threefold level that lies clear of the other bands, so no split-off energy is given."]}, "run_times": {"this_property": ["r²SCAN+SOC single point with band energies (12 atoms, 40 k-points, with a search for the band edges over many further k-points): 13 s on 16 vCPUs (Intel Xeon)."]}}